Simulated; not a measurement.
{"material": "Pd7P3", "space_group": "R-3 (148)", "method": "Plane-wave PAW DFT in our DFT code, on a perfect, fully ordered crystal, which may really be disordered, or stable only at another pressure or temperature. The main method, r²SCAN, relaxed it at 0 K within its space group, and searched its primitive cell for a lower electronic or magnetic state. Its Fermi surface is in r²SCAN, PBEsol, LAK (the meta-GGA of Lebeda, Aschebrock and Kümmel), HSE06 and r²SCAN with spin–orbit coupling, all from that structure and any moments, with no further search. Spin–orbit coupling is left out unless it's named. The interpolated bands were cut into sheets at a row of energies, for a thermal mean at 295 K, and Chambers's formula was summed over the electrons' semiclassical orbits on them, without magnetic breakdown. Except in any section on phonons, the scattering isn't calculated. Every state is assumed to have either the same mean free path λ or the same relaxation time, whose size then cancels from the weak-field Hall coefficient. In r²SCAN, PBEsol, LAK, HSE06 and r²SCAN with spin–orbit coupling the sheets are the program's coarser ones, since the run with the usual ones failed. The Hall tensors for assumed scattering in r²SCAN, PBEsol, LAK, HSE06 and r²SCAN with spin–orbit coupling, at 295 K, and any bands' parts of them, come instead from further runs, in which our own code summed the weak-field limit of Chambers's formula over the sheets' triangles, with no orbits. Those sheets were cut at the usual accuracy.", "definitions": "The Hall tensor R is that of E = (R B) × J, and is negative for electrons. Its mean is a third of its trace. The Hall density is 1/|eR|, from that mean, and counts the carriers only for a single round pocket. ρλ is the resistivity times an equal path, and its mean is that of the mean conductivity. The Hall mobility is the size of the mean R over the mean resistivity, so in an anisotropic metal it mixes directions. It's left out where the anisotropy is extreme, or puts it above the mobility for every choice of axes. The ballistic conductance is per area of the named plane. x lies along a, y in the plane of a and b, and z at right angles to both.", "tests": "Our tests, as shares of a Hall tensor's largest component (or of 0.5e-10 m³/C, if that is more), for assumed scattering: in the main method, finer meshes and sheets moved about 4,000 metals' tensors at 0 K by a median 0.3%, about one in 100 by over 10%, and the worst by 56%. Our own sum over the triangles stands in for the orbits where the usual sheets failed, where ρλ differs over tenfold between directions, or where the tensors at 0 and 295 K lie very far apart. In PBEsol, VASP with BoltzTraP2 repeated 131 cells of up to 8 atoms within a median 2.5% for equal paths and 5% for equal times, though a tenth were over about 20% off, and the worst 73%. The finer settings moved the mean transverse magnetoresistance at 100 T nm by a median 0.3% of itself and up to 20%, where it's over 0.001%. HSE06's k-mesh is twice as coarse as the others', and neither it nor the phonons' meshes were tested.", "lab_check": "Our Hall coefficients missed their lab check, which was fixed beforehand for equal paths. In 15 nonmagnetic compounds at room temperature, two of them silicides and none an aluminide, the main method's differed from the measured ones by a median 59%, with one sign wrong, and 5 of 14 elements' signs were wrong too. For equal times the compounds' differed by 57%, with no sign wrong. With the phonons' own scattering they differed by 39%, with no sign wrong, in the 14 that gave a value. Most of the measurements are of films or were read off figures, and three doubtful ones were left out. Other studies of three of our worst misses, which we looked for only afterwards, differ from those used by up to tenfold and lie nearer to ours, so these figures may overstate our errors up to twofold.", "series": ["The P–Pd system: Hall coefficients"], "doubts": ["Some of these results are doubtful; see the notes after them."], "with_the_phonons'_scattering": "Its phonons weren't calculated, so its stability is unchecked too.", "Hall_coefficient_at_295_K_for_assumed_scattering_1e-10_m3_C": {"r²SCAN": {"equal_mean_free_paths": {"field along a": 0.723, "field along c": 3.4, "mean": 1.62}, "equal_relaxation_times": {"field along a": -5.15, "field along c": -2.93, "mean": -4.41}}, "PBEsol": {"equal_mean_free_paths": {"field along a": 0.147, "field along c": 2.9, "mean": 1.06}, "equal_relaxation_times": {"field along a": -4.75, "field along c": -2.17, "mean": -3.89}}, "LAK": {"equal_mean_free_paths": {"field along a": 1.06, "field along c": 3.81, "mean": 1.98}, "equal_relaxation_times": {"field along a": -5.24, "field along c": -3.32, "mean": -4.6}}, "HSE06": {"equal_mean_free_paths": {"field along a": 0.894, "field along c": 4.73, "mean": 2.17}, "equal_relaxation_times": {"field along a": -5.5, "field along c": -2.75, "mean": -4.58}}, "r²SCAN with spin–orbit coupling": {"equal_mean_free_paths": {"field along a": 0.055, "field along c": 2.68, "mean": 0.929}, "equal_relaxation_times": {"field along a": -6.02, "field along c": -3.55, "mean": -5.2}}}, "its_mean_for_equal_paths": {"sign": "All 5 methods with a value have it positive, though they share that assumption.", "range_across_methods_1e-10_m3_C": 1.24, "as_percent_of_their_mean_size": 80.0, "equal_times_give_the_opposite_sign_in": ["r²SCAN", "PBEsol", "LAK", "HSE06", "r²SCAN with spin–orbit coupling"]}, "by_band_in_r²SCAN_for_equal_paths": {"about": "The bands near the Fermi level, upwards in energy, but for those with next to no part. Two that a screw axis sticks together on a face of the zone count as one.", "bands": [{"percent_of_the_conductivity": 2.6, "part_of_the_mean_Hall_coefficient_1e-10_m3_C": 0.654}, {"percent_of_the_conductivity": 10.8, "part_of_the_mean_Hall_coefficient_1e-10_m3_C": 1.84}, {"percent_of_the_conductivity": 36.6, "part_of_the_mean_Hall_coefficient_1e-10_m3_C": 5.5}, {"percent_of_the_conductivity": 50.0, "part_of_the_mean_Hall_coefficient_1e-10_m3_C": -6.37}, {"percent_of_the_conductivity": 0.0, "part_of_the_mean_Hall_coefficient_1e-10_m3_C": -0.014}]}, "magnetoresistance": {"about": "The rise of the resistivity in a field, in % and to no finer than 0.001, for equal paths. It depends only on the field times the path. A mean is over fields and currents along x, y and z. These values have no lab check.", "transverse_mean": {"r²SCAN": {"100 T nm": 3.3, "1000 T nm": 71.0}, "PBEsol": {"100 T nm": 3.1, "1000 T nm": 66.0}, "LAK": {"100 T nm": 3.3, "1000 T nm": 74.0}, "HSE06": {"100 T nm": 3.3, "1000 T nm": 74.0}, "r²SCAN with spin–orbit coupling": {"100 T nm": 2.7, "1000 T nm": 66.0}}, "longitudinal_mean": {"r²SCAN": {"100 T nm": 2.0, "1000 T nm": 33.0}, "PBEsol": {"100 T nm": 2.0, "1000 T nm": 33.0}, "LAK": {"100 T nm": 2.0, "1000 T nm": 32.0}, "HSE06": {"100 T nm": 2.0, "1000 T nm": 33.0}, "r²SCAN with spin–orbit coupling": {"100 T nm": 1.5, "1000 T nm": 29.0}}, "in_r²SCAN_at_100_T_nm": {"field along x": {"current along x": 2.0, "current along y": 3.5, "current along z": 3.4}, "field along y": {"current along x": 3.4, "current along y": 2.0, "current along z": 3.4}, "field along z": {"current along x": 2.9, "current along y": 2.9, "current along z": 2.0}}}, "Fermi_surface": {"r²SCAN": {"rho_lambda_1e-16_ohm_m2": {"along a": 23.5, "along c": 20.9, "mean": 22.5}, "mean_speed_1e5_m_s": 3.99, "ballistic_conductance_1e15_S_m2": {"(0001)": 0.351, "(10-10)": 0.326, "(11-20)": 0.324, "(10-11)": 0.345}}, "PBEsol": {"rho_lambda_1e-16_ohm_m2": {"along a": 23.2, "along c": 22.7, "mean": 23.0}, "mean_speed_1e5_m_s": 3.85, "ballistic_conductance_1e15_S_m2": {"(0001)": 0.331, "(10-10)": 0.328, "(11-20)": 0.324, "(10-11)": 0.332}}, "LAK": {"rho_lambda_1e-16_ohm_m2": {"along a": 23.8, "along c": 19.0, "mean": 22.0}, "mean_speed_1e5_m_s": 3.93, "ballistic_conductance_1e15_S_m2": {"(0001)": 0.377, "(10-10)": 0.326, "(11-20)": 0.324, "(10-11)": 0.362}}, "HSE06": {"rho_lambda_1e-16_ohm_m2": {"along a": 24.0, "along c": 19.7, "mean": 22.4}, "mean_speed_1e5_m_s": 4.75, "ballistic_conductance_1e15_S_m2": {"(0001)": 0.365, "(10-10)": 0.322, "(11-20)": 0.32, "(10-11)": 0.353}}, "r²SCAN with spin–orbit coupling": {"rho_lambda_1e-16_ohm_m2": {"along a": 24.9, "along c": 21.8, "mean": 23.8}, "mean_speed_1e5_m_s": 3.84, "ballistic_conductance_1e15_S_m2": {"(0001)": 0.335, "(10-10)": 0.308, "(11-20)": 0.307, "(10-11)": 0.327}}}, "at_0_K": {"Hall_coefficient_1e-10_m3_C": {"r²SCAN": {"equal_mean_free_paths": {"field along a": -0.49, "field along c": 5.55, "mean": 1.52}, "equal_relaxation_times": {"field along a": -5.86, "field along c": -2.44, "mean": -4.72}}}, "largest_change_of_a_component_with_finer_meshes_and_sheets_in_r²SCAN": {"equal_mean_free_paths": {"1e-10_m3_C": 0.003, "percent_of_the_largest_component": 0.1}, "equal_relaxation_times": {"1e-10_m3_C": 0.006, "percent_of_the_largest_component": 0.1}}}, "copper_calculated_likewise": {"Hall_coefficient_at_295_K_1e-10_m3_C": {"with_the_phonons'_scattering": {"r²SCAN": -0.399, "PBEsol": -0.389, "RPBE": -0.477}, "equal_mean_free_paths": {"r²SCAN": -0.357, "PBEsol": -0.358, "LAK": -0.35, "HSE06": -0.375}, "equal_relaxation_times": {"r²SCAN": -0.452, "PBEsol": -0.453, "LAK": -0.444, "HSE06": -0.472}}, "transverse_magnetoresistance_at_100_T_nm_percent": {"r²SCAN": 0.027, "PBEsol": 0.027, "LAK": 0.027, "HSE06": 0.028}}, "structure_in_r²SCAN": {"conventional_cell": {"lengths_A": [11.9886, 11.9886, 7.1209], "angles_deg": [90.0, 90.0, 120.0]}, "primitive_vectors_A": [[5.9943, 3.4608, 2.3736], [-5.9943, 3.4608, 2.3736], [0.0, -6.9216, 2.3736]], "fractional_sites": [["Pd", 0.1989, 0.1989, 0.1989], ["Pd", 0.8011, 0.8011, 0.8011], ["Pd", 0.4121, 0.587, 0.1454], ["Pd", 0.1454, 0.4121, 0.587], ["Pd", 0.587, 0.1454, 0.4121], ["Pd", 0.5879, 0.413, 0.8546], ["Pd", 0.8546, 0.5879, 0.413], ["Pd", 0.413, 0.8546, 0.5879], ["Pd", 0.7239, 0.1535, 0.0784], ["Pd", 0.0784, 0.7239, 0.1535], ["Pd", 0.1535, 0.0784, 0.7239], ["Pd", 0.2761, 0.8465, 0.9216], ["Pd", 0.9216, 0.2761, 0.8465], ["Pd", 0.8465, 0.9216, 0.2761], ["P", 0.7267, 0.9016, 0.5245], ["P", 0.5245, 0.7267, 0.9016], ["P", 0.9016, 0.5245, 0.7267], ["P", 0.2733, 0.0984, 0.4755], ["P", 0.4755, 0.2733, 0.0984], ["P", 0.0984, 0.4755, 0.2733]]}, "notes_on_the_results": {"doubts": ["In HSE06 the program warned of a possible lower state, with a gap or unpaired spins, though true metals can get that warning too. None was searched for.", "The mean Hall coefficient's sign depends on the scattering: r²SCAN's for equal paths is the opposite of that for equal times, and so may be wrong.", "In r²SCAN its bands' parts of the mean Hall coefficient for equal paths nearly cancel, so unequal scattering could change even its sign."]}, "run_times": ["r²SCAN relaxation of the crystal, with a search for lower electronic states, in our DFT code (20 atoms): 931 s on 32 vCPUs (AMD EPYC).", "r²SCAN Fermi sheets at 295 K, with their orbits in a magnetic field, in our DFT code, in which at least one calculation stopped for want of memory: 276 s on 16 vCPUs (AMD EPYC).", "r²SCAN Fermi sheets at 295 K, with their orbits in a magnetic field, in our DFT code (20 atoms): 114 s on 16 vCPUs (AMD EPYC).", "r²SCAN Fermi sheets at 0 K, with their orbits in a magnetic field, in our DFT code, 2 runs (20 atoms): 104 to 275 s each on 16 vCPUs (Intel Xeon).", "PBEsol Fermi sheets at 295 K, with their orbits in a magnetic field, in our DFT code, in which at least one calculation stopped for want of memory: 383 s on 16 vCPUs (Intel Xeon).", "PBEsol Fermi sheets at 295 K, with their orbits in a magnetic field, in our DFT code (20 atoms): 96 s on 16 vCPUs (AMD EPYC).", "LAK Fermi sheets at 295 K, with their orbits in a magnetic field, in our DFT code, in which at least one calculation stopped for want of memory: 472 s on 16 vCPUs (Intel Xeon).", "LAK Fermi sheets at 295 K, with their orbits in a magnetic field, in our DFT code (20 atoms): 249 s on 16 vCPUs (Intel Xeon).", "HSE06 Fermi sheets at 295 K, with their orbits in a magnetic field, in our DFT code, in which at least one calculation stopped for want of memory: 514 s on 16 vCPUs (AMD EPYC).", "HSE06 Fermi sheets at 295 K, with their orbits in a magnetic field, in our DFT code (20 atoms): 140 s on 16 vCPUs (AMD EPYC).", "r²SCAN with spin–orbit coupling Fermi sheets at 295 K, with their orbits in a magnetic field, in our DFT code, in which at least one calculation stopped for want of memory: 1,219 s on 16 vCPUs (AMD EPYC 9755).", "r²SCAN with spin–orbit coupling Fermi sheets at 295 K, with their orbits in a magnetic field, in our DFT code (20 atoms): 513 s on 16 vCPUs (Intel Xeon).", "r²SCAN Fermi sheets at 295 K, for the sum over their triangles, in our DFT code (20 atoms): 849 s on 16 vCPUs (Intel Xeon).", "PBEsol Fermi sheets at 295 K, for the sum over their triangles, in our DFT code (20 atoms): 1,349 s on 16 vCPUs (Intel Xeon).", "LAK Fermi sheets at 295 K, for the sum over their triangles, in our DFT code (20 atoms): 898 s on 16 vCPUs (Intel Xeon).", "HSE06 Fermi sheets at 295 K, for the sum over their triangles, in our DFT code (20 atoms): 1,557 s on 16 vCPUs (AMD EPYC).", "r²SCAN with spin–orbit coupling Fermi sheets at 295 K, for the sum over their triangles, in our DFT code, in which at least one calculation stopped for want of memory (20 atoms): 339 s on 16 vCPUs (AMD EPYC).", "r²SCAN with spin–orbit coupling Fermi sheets at 295 K, for the sum over their triangles, in our DFT code (20 atoms): 1,245 s on 32 vCPUs (AMD EPYC)."]}